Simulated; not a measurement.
{"formula": "La3RhSn", "space_group": "Pnma", "property": "Mössbauer parameters", "of": {"nucleus": "119Sn"}, "method": {"name": "r²SCAN", "program": "dft", "known_error": "In our tests its isomer shifts missed 27 measured ones by 0.12 mm/s on average, and its splittings were typically a quarter off, and too large for tin(II)."}, "notes": ["The parameters are for atoms at rest. Velocities are for the γ ray of 23.87 keV. The splitting has the sign of eQVzz, for the excited level's tabulated quadrupole moment Q of −132 mb (Stone, IAEA, INDC(NDS)-0833, 2021).", "The isomer shift is against CaSnO₃ or SnO₂, from the density at the nucleus by a straight line that is fitted to the measured shifts of 27 sites. How well it ranks similar crystals hasn't been tested.", "Spin–orbit coupling is left out, which can move the gradients at and beside Sn. In our tests it moved some heavy elements' by next to nothing, and Bi's in Bi₂Se₃ by over half.", "Where the asymmetry is near 1, the signs and Vzz's axis say little."], "structure": {"cell": {"a": 8.469, "b": 4.737, "c": 15.312}, "sites": [["La", "4c", 0.0274, 0.25, 0.1068], ["La", "4c", 0.1439, 0.25, 0.5091], ["La", "4c", 0.3092, 0.25, 0.7868], ["Rh", "4c", 0.1699, 0.25, 0.9396], ["Sn", "4c", 0.4113, 0.25, 0.1752]], "relaxed_in": "r²SCAN", "starting_structure": "a calculated one from the Alexandria database"}, "values": {"sites": {"Sn": {"isomer_shift_mm_per_s": 1.87, "quadrupole_splitting_mm_per_s": 0.23, "Vzz_1e21_V_per_m2": -2.44, "asymmetry": 0.92, "Vzz_axis": "at 50° to its shortest bond (to La)"}}}, "ground_state": {"method": "r²SCAN", "program": "dft", "energy_above_hull_meV_per_atom": 4, "magnetic_order": "none"}, "notes_on_the_results": {"notes": ["By Löwdin's projections, Sn's valence shell holds 1.40 s and 3.19 p electrons, of which the p orbital along the axis of Vzz holds 1.09 electrons, and the two across it 1.05 each on average. These counts move charge from anions to cations, so they compare only between sites with like neighbours, and to about 0.03 electron. In our tests an imbalance of under 0.2 electron followed the gradient poorly. In a few test crystals an s electron was worth about +3.6 mm/s of shift, and a p electron −0.4."]}, "run_times": {"this_property": ["r²SCAN single point with electric field gradients, 2 runs (20 atoms): 23 s (162 k-points) and 37 s (300 k-points) on 16 vCPUs (AMD EPYC).", "r²SCAN single point (20 atoms, 162 k-points): 43 s on 16 vCPUs (AMD EPYC).", "Together these used 27 vCPU-minutes."]}}